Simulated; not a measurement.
{"formula": "Ba3PbTe4", "space_group": "Pmmm", "property": "spin–orbit splittings at the band edges", "method": {"name": "r²SCAN with spin–orbit coupling", "program": "dft", "known_error": "In our tests on 11 semiconductors with no atom heavier than tellurium, r²SCAN's split-off energies were typically 5% under the measured ones (in Carrier and Wei, arXiv:cond-mat/0403409), while its gaps are usually too narrow, and its spin splittings have had only one test against measurement (Sakano et al., arXiv:1205.3005)."}, "notes": ["The bands, and so the gap, were made self-consistent with spin–orbit coupling, with no atom moved.", "The crystal has an inversion, which with time reversal keeps every level twofold, so no band's spins are split.", "Coordinates of k are in the reciprocal axes of the conventional cell.", "The remaining notes are on the crystal's structure and ground state.", "Without spin–orbit coupling, the gap in r²SCAN+rVV10 of a compound of Pb, Bi or Po can be far wider than the real one, as it is in PbTe and Bi₂Te₃.", "With spin–orbit coupling a gap in r²SCAN+rVV10 is usually too narrow, so it needn't be nearer the real one than the gap without."], "values": {"r²SCAN_gap_without_the_coupling_eV": 1.88, "r²SCAN_gap_with_the_coupling_eV": 1.33, "valence_top_at": "Γ", "conduction_bottom_at": "zone-boundary point k = (0, 0.5, 0.5)", "valence_spin_splitting_meV": 0, "valence_spin_splitting_coefficient_α_eV_Å": 0, "conduction_spin_splitting_meV": 0, "conduction_spin_splitting_coefficient_α_eV_Å": 0}, "structure": {"cell": {"a": 4.871, "b": 6.901, "c": 9.76}, "sites": [["Ba", "1a", 0, 0, 0], ["Ba", "2t", 0.5, 0.5, 0.2542], ["Pb", "1c", 0, 0, 0.5], ["Te", "1e", 0, 0.5, 0], ["Te", "1g", 0, 0.5, 0.5], ["Te", "2s", 0.5, 0, 0.2633]], "relaxed_in": "r²SCAN+rVV10", "starting_structure": "a calculated one, made by putting other elements into a structure from the Materials Project or the Crystallography Open Database and relaxing it with the learned potential PET-OMat"}, "ground_state": {"method": "r²SCAN+rVV10", "program": "dft", "energy_above_hull_meV_per_atom": 29, "magnetic_order": "none"}, "notes_on_the_results": {"notes": ["Without the coupling, the valence edge at Γ has three levels within 20 meV. With it, the second pair of levels there lies 30 meV lower than the first, and the third 662 meV lower. The closest fit to one threefold level has a split-off energy of 647 meV. That doesn't count as a value, since without the coupling another level lies 567 meV lower, and the coupling here may be strong enough to mingle the two.", "Without the coupling, the conduction edge at the zone-boundary point k = (0.5, 0.5, 0) has three levels within 1.99 eV. With it, the second pair of levels there lies 1.62 eV higher than the first, and the third 2.29 eV higher. The closest fit to one threefold level has a split-off energy of 1.00 eV. That doesn't count as a value, since levels so far apart may be unrelated, and fit by chance."]}, "run_times": {"this_property": ["r²SCAN single point, 2 runs (8 atoms): 8 s (120 k-points) and 11 s (36 k-points) on 4 vCPUs.", "r²SCAN single point with band energies, 2 runs (8 atoms, 36 k-points): 7 s (bands at 8 k-points) and 13 s (bands at 55 k-points) on 4 vCPUs (Intel Xeon 6975P-C).", "r²SCAN+SOC single point with band energies (8 atoms, 36 k-points, with a search for the band edges over many further k-points): 17 s on 16 vCPUs (Intel Xeon).", "Together these used 7.1 vCPU-minutes."]}}